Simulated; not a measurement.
{"formula": "C13H9AlBCl6N", "space_group": "P-1", "property": "Bader charges", "method": {"name": "r²SCAN+rVV10, with Bader's analysis of the density", "program": "our DFT code", "known_error": "In our tests on over 100 crystals, our DFT code's and VASP's mean charges of an element differed by 0.01 e in the median, and by about 0.3 e at most, in perchlorates, where our DFT code's match a calculation with all the electrons."}, "notes": ["Sites are numbered by element in the order of the structure's list, and are given only where an element's atoms differ by 0.05 e or more.", "A Bader charge is not an oxidation state: in a salt it's usually smaller, and in an alloy it also counts how the atoms share the space.", "Our own script averages the atoms' charges, and gives any maximum of the density on a bond between two like atoms of a non-metal or metalloid to those atoms."], "caution": "The crystal's structure or ground state is in some doubt; see the notes after the results.", "values": {"mean_charges_e": {"N": -1.62, "H": 0.09, "Al": 2.46, "B": 2.19, "C": 0.06, "Cl": -0.78}, "charges_of_unlike_sites_e": {"C1": 0.03, "C2": 0.43, "C3": -0.02, "C4": -0.03, "C5": 0.43, "C6": 0.03, "C7": 0.0, "C8": -0.01, "C9": 0.01, "C10": -0.02, "C11": -0.02, "C12": -0.01, "C13": -0.01, "Cl1": -0.69, "Cl2": -0.83, "Cl3": -0.69, "Cl4": -0.83, "Cl5": -0.83, "Cl6": -0.83}, "mean_basin_volumes_Å3": {"N": 12.8, "H": 6.2, "Al": 4.5, "B": 2.4, "C": 10.6, "Cl": 34.2}}, "structure": {"cell": {"a": 8.533, "b": 9.503, "c": 11.853, "alpha": 83.7, "beta": 90.59, "gamma": 63.91}, "sites": [["N", "2i", 0.0014, 0.2197, 0.27], ["H", "2i", 0.011, 0.7161, 0.353], ["H", "2i", 0.1637, 0.2191, 0.0772], ["H", "2i", 0.1737, 0.3549, 0.519], ["H", "2i", 0.2482, 0.8724, 0.6765], ["H", "2i", 0.242, 0.8051, 0.3257], ["H", "2i", 0.358, 0.8813, 0.4893], ["H", "2i", 0.36, 0.4234, 0.3918], ["H", "2i", 0.3788, 0.3188, 0.0476], ["H", "2i", 0.4712, 0.4322, 0.2007], ["Al", "2i", 0.3849, 0.2379, 0.7653], ["B", "2i", 0.0844, 0.8071, 0.8311], ["C", "2i", 0.0032, 0.2578, 0.4685], ["C", "2i", 0.0621, 0.789, 0.6246], ["C", "2i", 0.0636, 0.7499, 0.4232], ["C", "2i", 0.1265, 0.3151, 0.4496], ["C", "2i", 0.1291, 0.2695, 0.2521], ["C", "2i", 0.1907, 0.3229, 0.343], ["C", "2i", 0.1941, 0.8379, 0.6076], ["C", "2i", 0.1907, 0.7996, 0.4084], ["C", "2i", 0.2007, 0.267, 0.146], ["C", "2i", 0.2562, 0.843, 0.5015], ["C", "2i", 0.3155, 0.3819, 0.3222], ["C", "2i", 0.3225, 0.324, 0.1294], ["C", "2i", 0.3778, 0.3849, 0.2167], ["Cl", "2i", 0.0532, -0.006, 0.8513], ["Cl", "2i", 0.1367, 0.3169, 0.8396], ["Cl", "2i", 0.2182, 0.6443, 0.926], ["Cl", "2i", 0.3799, 0.4307, 0.6485], ["Cl", "2i", 0.4055, 0.8347, 0.1082], ["Cl", "2i", 0.4274, 0.0482, 0.6675]], "relaxed_in": "r²SCAN+rVV10", "starting_structure": "a measured one from the Crystallography Open Database"}, "ground_state": {"method": "r²SCAN+rVV10", "program": "our DFT code", "energy_above_hull_meV_per_atom": 144, "magnetic_order": "none"}, "notes_on_the_results": {"notes": ["The basins leave out 2% of the cell, where the density is under 0.001 electrons per bohr³.", "The remaining notes are on the crystal's structure and ground state.", "In our tests on crystals of molecules, so narrow a gap in r²SCAN+rVV10 was typically 25 to 40% narrower than HSE06's, which may itself be too narrow."]}, "run_times": {"this_property": ["Our DFT code, r²SCAN+rVV10 single point with Bader charges (62 atoms, 60 k-points): 61 s on 16 vCPUs (AMD EPYC)."]}}